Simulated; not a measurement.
{"formula": "La5Mo4O16", "space_group": "P1", "property": "band gap", "method": {"name": "HSE06, without phonons or spin–orbit coupling", "program": "dft", "known_error": "In our one test on a magnet of a 4d or 5d metal HSE06's gap was about 2 eV wider than the measured one, and in 44 magnetic insulators of 3d metals it missed by 0.7 eV on average."}, "notes": ["Those differ slightly, which adds to the error of any difference between the runs, and can by itself fail a check.", "The least direct gap is taken within one spin.", "An atomic sphere holds only a third to three quarters of a 4d or 5d ion's spin.", "Coordinates of k are in the reciprocal axes of the conventional cell.", "The remaining notes are on the crystal's structure and ground state.", "The gap in r²SCAN+U may be too narrow, but a U on Mo or W can also open a gap in a crystal that is really a metal.", "r²SCAN+U can choose the wrong magnetic order, or give one to a crystal that really has none.", "With a U, an order of the d orbitals can distort a crystal far more than it really does.", "A U works against bonds between atoms of Mo or W, and favours moments in their place: in our tests with r²SCAN, it removed the pairs of MoO₂'s measured structure, and took the real La₂Mo₂O₇ from 9 to 67 meV per atom above the hull. This crystal has such bonds, so its energy above the hull is probably too high."], "caution": "Some of these results are doubtful; see the notes after them.", "structure": {"cell": {"a": 5.651, "b": 5.66, "c": 10.48, "alpha": 93.53, "beta": 93.95, "gamma": 90.07}, "sites": [["La", "1a", 0, 0, 0], ["La", "1a", 0.0288, 0.5081, 0.724], ["La", "1a", 0.4713, 0.9701, 0.3087], ["La", "1a", 0.5137, 0.0232, 0.7135], ["La", "1a", 0.9593, 0.4819, 0.2972], ["Mo", "1a", 0.4331, 0.4351, 0.1132], ["Mo", "1a", 0.4952, 0.4946, 0.5087], ["Mo", "1a", 0.5557, 0.5557, 0.9021], ["Mo", "1a", 0.9942, 0.9929, 0.5083], ["O", "1a", 0.0701, 0.0762, 0.6816], ["O", "1a", 0.1837, 0.2827, 0.4627], ["O", "1a", 0.2096, 0.2101, 0.1811], ["O", "1a", 0.2219, 0.6846, 0.1478], ["O", "1a", 0.2907, 0.7744, 0.8675], ["O", "1a", 0.2978, 0.8085, 0.5057], ["O", "1a", 0.3038, 0.3085, 0.9426], ["O", "1a", 0.4511, 0.4511, 0.7038], ["O", "1a", 0.5411, 0.5436, 0.3144], ["O", "1a", 0.6822, 0.223, 0.1494], ["O", "1a", 0.6841, 0.6795, 0.07], ["O", "1a", 0.6902, 0.1784, 0.5094], ["O", "1a", 0.7736, 0.2905, 0.8684], ["O", "1a", 0.779, 0.7825, 0.8324], ["O", "1a", 0.8106, 0.7021, 0.5502], ["O", "1a", 0.9199, 0.9158, 0.3329]], "relaxed_in": "r²SCAN+U (U = 2.7 eV on Mo)", "starting_structure": "a calculated one from the Materials Project"}, "values": {"band_gap_eV": 1.54, "gap_type": "between opposite spins", "valence_top_at": "zone-boundary point k = (0.5, −0.5, 0)", "conduction_bottom_at": "zone-boundary point k = (0.5, 0.5, −0.5)", "least_direct_gap_eV": 1.89, "least_direct_gap_at": "zone-boundary point k = (0.5, −0.5, 0)", "sizes_of_the_largest_moments_within_atomic_spheres_μB": {"Mo": 1.59}}, "ground_state": {"method": "r²SCAN+U", "program": "dft", "energy_above_hull_meV_per_atom": 19, "band_gap_eV": 1.27, "magnetic_order": "ferrimagnetic"}, "notes_on_the_results": {"notes": ["The valence top is in the majority spin, and the conduction bottom in the other.", "HSE06 can hold up moments and open a false gap in a compound of a 4d or 5d metal that is really a metal, as many ruthenates and molybdates are.", "The remaining notes are on the crystal's structure and ground state.", "The crystal's relaxation began in space group P-1 with 25 atoms in the primitive cell, and didn't keep that symmetry."]}, "run_times": {"this_property": ["HSE06 single point with band energies (25 atoms, 24 k-points, bands at 3 k-points, spin-polarised): 2.6 min on 16 vCPUs (AMD EPYC).", "PBEsol+U single point, 2 runs (25 atoms, 8 k-points, spin-polarised): 16 to 17 s each on 4 vCPUs (AMD EPYC).", "PBEsol+U search for the lowest filling of the orbitals (25 atoms, 8 k-points, spin-polarised, light settings): 2.4 min on 4 vCPUs (AMD EPYC).", "HSE06 single point with band energies (25 atoms, 24 k-points, bands at 3 k-points, spin-polarised): 13 min on 16 vCPUs (AMD EPYC).", "Together these used 4.4 vCPU-hours."]}}